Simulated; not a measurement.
{"formula": "VCrMnAl", "space_group": "F-43m", "property": "magnetocrystalline anisotropy and orbital moments", "method": {"name": "r²SCAN with spin–orbit coupling, by second variation with a local stand-in for r²SCAN's exchange–correlation kernel in the spins' response", "program": "dft", "known_error": "We haven't tested its orbital moments against measurements."}, "notes": ["In the calculated order, spins are opposed in all of the Cr–V pairs at 2.57 Å and in all of the Mn–V pairs at 2.57 Å. The real crystal's pattern can be another.", "Orbital moments are means over a site's atoms, within atomic spheres, in second variation, and positive where parallel to the atom's spin.", "The finest k-mesh has 729 points, with 42 empty bands and a smearing of 0.1 eV.", "The remaining notes are on the crystal's structure and ground state.", "r²SCAN can give a metal moments that are too large, or that the real one lacks, and can choose the wrong order."], "structure": {"cell": {"a": 5.94}, "sites": [["V", "4a", 0, 0, 0], ["Cr", "4c", 0.25, 0.25, 0.25], ["Mn", "4d", 0.75, 0.75, 0.75], ["Al", "4b", 0.5, 0.5, 0.5]], "relaxed_in": "r²SCAN", "starting_structure": "a calculated one from the Open Quantum Materials Database"}, "values": {"anisotropy_constant_MJ_per_m3": null, "spin_magnetisation_T": 0.67, "orbital_moments_μB": {"spins along a": {"V": -0.017, "Cr": -0.006, "Mn": 0.012, "Al": 0.003}}}, "ground_state": {"method": "r²SCAN", "program": "dft", "energy_above_hull_meV_per_atom": 0, "magnetic_order": "ferrimagnetic"}, "notes_on_the_results": {"notes": ["Spin–orbit coupling is added to the collinear state by second variation. In r²SCAN the spin moments within atomic spheres are V −1.59, Cr 2.23, Mn 2.53, Al −0.04 μB.", "The crystal and its order are cubic, so to second order in the coupling no direction is favoured. The fourth-order constant that is left isn't calculated. In a metal it is usually some hundredths of a MJ/m³, but can be much more where an atom has a large orbital moment."]}, "run_times": {"this_property": ["r²SCAN single point with force-theorem magnetic anisotropy (4 atoms, 9×9×9 k-mesh, spin-polarised): 23 s on 4 vCPUs (AMD EPYC)."]}}